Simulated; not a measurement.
{"formula": "Ba3Cr2S6", "space_group": "R-3c", "property": "surface energy and band edges", "of": {"face": "(1 0 -1 1)", "terminations": ["Ba, with S at 0.37 Å beneath it as cut", "S, with BaCr at 0.34 Å beneath it as cut"]}, "method": {"name": "r²SCAN on a slab, with HSE06 for the band edges that are marked so", "program": "dft"}, "notes": ["The cut breaks 15.3 Ba–S (3.18 to 3.30 Å) and 4.6 Cr–S (2.44 to 2.49 Å) bonds per nm², for the two new faces together.", "The slab's two sides differ, so its energy and stress are their means, and any pair of numbers is in the order of the terminations.", "The slab is bare and stoichiometric. A learned potential (PET-OMat) chose its cut and starting positions, from which r²SCAN relaxed it, with its middle held.", "The remaining notes are on the crystal's structure and ground state.", "The measured crystal that matches it was made under high pressure, and may be only metastable at normal pressure.", "r²SCAN can choose the wrong magnetic order, or give one to a crystal that really has none."], "caution": "Some of these results are doubtful; see the notes after them.", "structure": {"cell": {"a": 11.91, "c": 12.81}, "sites": [["Ba", "18e", 0.3854, 0, 0.25], ["Cr", "6a", 0, 0, 0.25], ["Cr", "6b", 0, 0, 0], ["S", "36f", 0.0321, 0.1708, 0.3784]], "relaxed_in": "r²SCAN", "starting_structure": "a measured one from the Crystallography Open Database", "slab": {"atoms": 66, "thickness_A": 24.1, "surface_cell": {"a": 8.09, "b": 8.09, "gamma": 94.7}}}, "values": {"mean_surface_energy_J_per_m2": null, "ionisation_energy_eV": null, "electron_affinity_eV": null}, "ground_state": {"method": "r²SCAN", "program": "dft", "energy_above_hull_meV_per_atom": 26, "magnetic_order": "ferrimagnetic"}, "notes_on_the_results": {"notes": ["The slab, or the cell that it's set against, may not have kept the crystal's state of spins and orbitals, since the slab has under a quarter of that cell's gap. So its figures are unreliable, and none is given as a value.", "The remaining notes are on the crystal's structure and ground state.", "Without a U, the gap in r²SCAN of a compound with moments on an open d shell can be several times too narrow."], "on_the_method": {"known_error": "None applies, since it gives no value."}}, "run_times": {"this_property": ["The learned potential PET-OMat, first guess at the structure, which DFT may not use (22 atoms): 10 s on 4 vCPUs (AMD EPYC).", "The learned potential PET-OMat, screening and relaxations of candidate slabs, 4 runs: from 78 s (at most 96 atoms, 1 face) to 4.7 min (at most 96 atoms, 12 faces) on 16 vCPUs (AMD EPYC), summing to 11 min.", "r²SCAN relaxation in a fixed cell, 9 runs (spin-polarised, cell with vacuum): from 33 s (44 atoms, 4 k-points, 4 steps) to 15 min (88 atoms, 15 k-points, 11 steps) on 16 vCPUs, summing to 41 min.", "r²SCAN relaxation in a fixed cell (132 atoms, 15 k-points, spin-polarised, cell with vacuum, 9 steps): 22 min on 32 vCPUs (Intel Xeon).", "r²SCAN single point, 23 runs (spin-polarised): from 31 s (44 atoms, 4 k-points, cell with vacuum) to 16 min (132 atoms, 28 k-points, cell with vacuum) on 16 vCPUs, summing to 1.7 h.", "r²SCAN single point, 3 runs (22 atoms, spin-polarised): from 20 s (3×3×3 k-mesh) to 25 s (30 k-points) on 4 vCPUs, summing to 70 s.", "r²SCAN single point with band energies, 2 runs (66 atoms, bands at 17 k-points, spin-polarised, cell with vacuum): 4.1 min (6 k-points) and 6.4 min (12 k-points) on 16 vCPUs (Intel Xeon).", "r²SCAN single point with band energies (22 atoms, 3×3×3 k-mesh, bands at 1 k-point, spin-polarised): 13 s on 4 vCPUs (AMD EPYC).", "HSE06 single point with band energies (22 atoms, 3×3×3 k-mesh, bands at 1 k-point, spin-polarised): 73 s on 16 vCPUs (AMD EPYC).", "HSE06 single point, 3 runs (44 atoms, spin-polarised, cell with vacuum): from 3.9 min to 5.0 min (both of those: 4 k-points) on 16 vCPUs, summing to 13 min.", "HSE06 single point (88 atoms, 6 k-points, spin-polarised, cell with vacuum): 9.2 min on 32 vCPUs (AMD EPYC).", "Together these used 65 vCPU-hours.", "These runs were for 6 cuts of its faces together."]}}